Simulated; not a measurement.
{"formula": "Na3B5O9·H2O", "space_group": "Pca2_1", "property": "effective masses", "method": {"name": "r²SCAN without spin–orbit coupling or phonons, as the bare bands' conductivity masses, averaged over each edge's carriers at 300 K", "program": "The DFT code and BoltzTraP2 26.3.1", "known_error": "We have no test on bands as narrow as its holes', whose masses depend strongly on the functional, and whose real carriers often hop as small polarons, while in our tests the electrons' masses of 12 semiconductors were 8% off HSE06's."}, "notes": ["A carrier's mass is the harmonic mean over directions.", "The distance to the next band is the least at one k-point, among the states within 0.1 eV of the edge.", "The remaining notes are on the crystal's structure and ground state.", "The gap in r²SCAN is typically 20 to 30% too narrow, by our tests."], "values": {"electron_mass_mₑ": 0.58, "electron_masses_by_direction_mₑ": {"along c": 0.57, "along b": 0.58, "along a": 0.61}, "electron_density_of_states_mass_mₑ": 0.59, "effective_density_of_conduction_states_at_300_K_per_cm3": 1.1e+19, "conduction_bottom_at": "Γ", "distance_to_the_next_conduction_band_eV": 0.93, "hole_mass_mₑ": 3.1, "hole_masses_by_direction_mₑ": {"along a": 1.5, "along b": 3.5, "along c": 48}, "hole_density_of_states_mass_mₑ": 4.5, "effective_density_of_valence_states_at_300_K_per_cm3": 2.4e+20, "valence_top_at": "Γ", "distance_to_the_next_valence_band_eV": 0.0}, "structure": {"cell": {"a": 11.214, "b": 6.035, "c": 11.093}, "sites": [["Na", "4a", 0.0719, 0.0251, 0], ["Na", "4a", 0.1381, 0.4151, 0.4932], ["Na", "4a", 0.2435, 0.1502, 0.2502], ["H", "4a", 0.1824, 0.9053, 0.4262], ["H", "4a", 0.1814, 0.9157, 0.5682], ["B", "4a", 0.0405, 0.8288, 0.24], ["B", "4a", 0.0403, 0.7756, 0.7511], ["B", "4a", 0.0875, 0.4338, 0.8705], ["B", "4a", 0.1044, 0.5381, 0.0916], ["B", "4a", 0.2475, 0.6363, 0.2558], ["O", "4a", 0.0062, 0.6162, 0.8312], ["O", "4a", 0.0326, 0.7137, 0.1207], ["O", "4a", 0.0425, 0.0721, 0.2131], ["O", "4a", 0.0623, 0.2207, 0.8129], ["O", "4a", 0.0659, 0.3995, 0.0017], ["O", "4a", 0.1526, 0.7768, 0.2996], ["O", "4a", 0.1548, 0.7844, 0.7081], ["O", "4a", 0.203, 0.0026, 0.4964], ["O", "4a", 0.2094, 0.4976, 0.1502], ["O", "4a", 0.2112, 0.4957, 0.8522]], "relaxed_in": "r²SCAN", "starting_structure": "a calculated one from the Materials Project"}, "ground_state": {"method": "r²SCAN", "program": "dft", "energy_above_hull_meV_per_atom": 0, "magnetic_order": "none"}, "run_times": {"this_property": ["r²SCAN single point with band energies, 7 runs (80 atoms, 12 k-points): from 12 s (bands at 1 k-point) to 5.3 min (bands at 320 k-points) on 16 vCPUs (AMD EPYC), summing to 17 min.", "BoltzTraP2, band interpolation and Boltzmann transport (80 atoms, 8 bands, 411 irreducible k-points): 8 s on 4 vCPUs (AMD EPYC).", "Together these used 4.6 vCPU-hours."]}}